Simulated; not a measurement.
{"formula": "MgHgO2", "space_group": "R-3m", "property": "Seebeck coefficient against doping and temperature", "of": {"carriers": "electrons"}, "method": {"name": "Boltzmann equation at a constant relaxation time, on r²SCAN's bands with spin–orbit coupling", "program": "The DFT code and BoltzTraP2 26.3.1"}, "notes": ["BoltzTraP2 interpolated the bands from 406 k-points that symmetry leaves distinct, and misses further points near the edges by about 1 meV.", "Each mass is that of one parabolic band with as many electrons and the same conductivity or Seebeck coefficient.", "The values without an axis are for grains of all orientations side by side.", "While one sign of carrier conducts, the coefficient depends on how the relaxation time changes with energy, and not on its length. The second set of values has scattering in proportion to the density of states, which in doped crystals missed measurements by more, nearly always falling short, and sometimes had the wrong sign.", "The highest power factor is sought among the dopings of 10¹⁷ to 10²¹ per cm³ that give the coefficient the carriers' own sign, and leave the Fermi level within 0.5 eV of the gap.", "Doping only moves the Fermi level in the static crystal's bands, which is crude at 10²¹ per cm³. Phonon drag and polarons are left out, and whether the crystal can be so doped or so heated isn't calculated.", "The remaining notes are on the crystal's structure and ground state.", "The gap in r²SCAN is typically 20 to 30% too narrow, by our tests.", "With spin–orbit coupling a gap in r²SCAN is usually too narrow, so it needn't be nearer the real one than the gap without."], "caution": "Some of these results are doubtful; see the notes after them.", "values": {"net_doping_per_cm3": [1e+18, 1e+19, 1e+20, 1e+21], "seebeck_coefficient_microvolt_per_K": {"300 K": [-573, -376, -186, -49], "600 K": [-655, -457, -261, -94], "900 K": [-704, -506, -309, -129]}, "seebeck_coefficient_with_scattering_by_density_of_states_microvolt_per_K": {"300 K": [-528, -332, -153, -23], "600 K": [-615, -417, -223, -58], "900 K": [-660, -462, -266, -89]}, "seebeck_coefficient_by_axis_microvolt_per_K": {"a": {"300 K": [-574, -377, -186, -49], "600 K": [-655, -457, -262, -93], "900 K": [-703, -505, -308, -127]}, "c": {"300 K": [-564, -367, -178, -47], "600 K": [-650, -452, -257, -100], "900 K": [-708, -510, -314, -145]}}, "conductivity_over_relaxation_time_1e18_per_ohm_m_s": {"300 K": [0.06, 0.6, 5.9, 52], "600 K": [0.056, 0.56, 5.6, 51], "900 K": [0.053, 0.53, 5.3, 48]}, "conductivity_over_relaxation_time_by_axis_1e18_per_ohm_m_s": {"a": {"300 K": [0.078, 0.78, 7.7, 70], "600 K": [0.075, 0.74, 7.4, 67], "900 K": [0.07, 0.7, 7.0, 64]}, "c": {"300 K": [0.022, 0.22, 2.1, 17], "600 K": [0.02, 0.2, 1.9, 17], "900 K": [0.019, 0.19, 1.8, 17]}}, "fermi_level_above_the_conduction_band_bottom_eV": {"300 K": [-0.11, -0.05, 0.02, 0.19], "600 K": [-0.27, -0.15, -0.02, 0.18], "900 K": [-0.45, -0.27, -0.09, 0.16]}, "conductivity_mass_in_electron_masses": {"300 K": [0.47, 0.47, 0.48, 0.54], "600 K": [0.5, 0.5, 0.51, 0.56], "900 K": [0.53, 0.53, 0.54, 0.58]}, "seebeck_mass_in_electron_masses": {"300 K": [1.9, 1.9, 1.8, 1.6], "600 K": [1.7, 1.7, 1.7, 1.7], "900 K": [1.7, 1.7, 1.7, 1.7]}, "highest_power_factor_over_relaxation_time_1e10_W_per_m_K2_s": {"300 K": 21, "600 K": 50, "900 K": 82}, "doping_at_that_power_factor_per_cm3": {"300 K": 2e+20, "600 K": 4e+20, "900 K": 7e+20}, "seebeck_coefficient_at_that_power_factor_microvolt_per_K": {"300 K": -154, "600 K": -150, "900 K": -153}, "gap_of_these_bands_eV": 2.27}, "structure": {"cell": {"a": 3.199, "c": 18.042}, "sites": [["Mg", "3a", 0, 0, 0], ["Hg", "3b", 0, 0, 0.5], ["O", "6c", 0, 0, 0.3905]], "relaxed_in": "r²SCAN", "starting_structure": "a calculated one, made by putting other elements into a structure from the Materials Project or the Crystallography Open Database and relaxing it with the learned potential PET-OMat"}, "ground_state": {"method": "r²SCAN", "program": "dft", "energy_above_hull_meV_per_atom": 0, "magnetic_order": "none"}, "notes_on_the_results": {"notes": ["The bands have a gap of 2.27 eV, against a gap of 2.40 eV without spin–orbit coupling.", "Within 0.3 eV of their bottom, the conduction bands have minima at a point near k = (0.47, 0, 1.02) (6 valleys) and at Γ (one valley, 0.21 eV higher). Here k is in the reciprocal axes of the conventional cell. Valleys with a barrier of under 15 meV between them count as one."], "on_the_method": {"known_error": "In our only tests with gaps over 1 eV in r²SCAN, on three oxides and TiCoSb, whose gaps reach 2.2 eV, it fell short of all 14 measured coefficients, typically by a third."}}, "run_times": {"this_property": ["r²SCAN+SOC single point with band energies, 2 runs (4 atoms, 196 k-points): 8 s (bands at 80 k-points) and 11 s (bands at 198 k-points) on 4 vCPUs.", "r²SCAN+SOC single point with band energies (4 atoms, 196 k-points, bands at 168 k-points): 5 s on 16 vCPUs (AMD EPYC).", "BoltzTraP2, band interpolation and Boltzmann transport (4 atoms, 5 bands, 406 irreducible k-points): 14 s on 4 vCPUs (AMD EPYC).", "BoltzTraP2, band interpolation and search for valleys (4 atoms, 5 bands, 406 irreducible k-points): 9 s on 4 vCPUs (AMD EPYC).", "Together these used 4.1 vCPU-minutes."]}}